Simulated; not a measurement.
{"formula": "BaAu4Bi", "space_group": "F-43m", "property": "Bader charges", "method": {"name": "r²SCAN, with Bader's analysis of the density", "program": "our DFT code", "known_error": "In our tests on over 100 crystals, our DFT code's and VASP's mean charges of an element differed by 0.01 e in the median, and by about 0.3 e at most, in perchlorates, where our DFT code's match a calculation with all the electrons."}, "notes": ["A Bader charge is not an oxidation state: in a salt it's usually smaller, and in an alloy it also counts how the atoms share the space.", "Our own script averages the atoms' charges, and gives any maximum of the density on a bond between two like atoms of a non-metal or metalloid to those atoms.", "Electrons between the atoms, as in an electride, count as an atom's unless the density has a maximum there.", "The values leave out spin–orbit coupling."], "structure": {"cell": {"a": 8.215}, "sites": [["Ba", "4a", 0, 0, 0], ["Au", "16e", 0.625, 0.625, 0.625], ["Bi", "4c", 0.25, 0.25, 0.25]], "relaxed_in": "r²SCAN", "starting_structure": "a calculated one from the Alexandria database"}, "values": {"mean_charges_e": {"Ba": 1.31, "Au": -0.35, "Bi": 0.08}, "mean_basin_volumes_Å3": {"Ba": 23.0, "Au": 21.8, "Bi": 28.2}}, "ground_state": {"method": "r²SCAN", "program": "our DFT code", "energy_above_hull_meV_per_atom": 81, "magnetic_order": "none"}, "notes_on_the_results": {"notes": ["The remaining notes are on the crystal's structure and ground state.", "Spin–orbit coupling takes the ground state's density of states at the Fermi level from 0.31 to 0.44 per eV per atom."]}, "run_times": {"this_property": ["Our DFT code, r²SCAN single point with Bader charges (6 atoms, 9×9×9 k-mesh): 17 s on 4 vCPUs (AMD EPYC)."]}}